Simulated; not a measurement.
{"formula": "Ti2TaBi", "space_group": "P4/mmm", "property": "electric field gradients and quadrupole couplings", "method": {"name": "r²SCAN", "program": "dft", "known_error": "In our tests on 74 crystals, 83 quadrupole couplings of various elements lay typically 10% from the measured ones, and within 25% four times in five, though small ones can be far off."}, "notes": ["The gradients are for atoms at rest. Vzz is the tensor's principal value of largest size. A coupling is the size of eQVzz/h, for the isotope's tabulated quadrupole moment Q (Stone, IAEA, INDC(NDS)-0833, 2021, and for Bi arXiv:2503.19488). The gradients are calculated with harder PAW data than usual, which can change the gradients at elements other than Bi by about a tenth.", "Spin–orbit coupling is left out, which can move the gradients at and beside Ta and Bi. In our tests it moved some heavy elements' by next to nothing, and Bi's in Bi₂Se₃ by over half."], "caution": "Some of these results are doubtful; see the notes after them.", "values": {"sites": {"Ti": {"Vzz_1e21_V_per_m2": -2.02, "asymmetry": 0.0, "isotope": "49Ti", "quadrupole_coupling_size_MHz": 12.1, "highest_NQR_line_MHz": 2.59}, "Ta": {"Vzz_1e21_V_per_m2": 31.4, "asymmetry": 0.0, "isotope": "181Ta", "quadrupole_coupling_size_MHz": 2405, "highest_NQR_line_MHz": 515}, "Bi": {"Vzz_1e21_V_per_m2": 2.57, "asymmetry": 0.0, "Vzz_axis": "along c (towards a neighbouring Ta)", "isotope": "209Bi", "quadrupole_coupling_size_MHz": 26.2, "highest_NQR_line_MHz": 4.37}}}, "structure": {"cell": {"a": 3.504, "c": 6.127}, "sites": [["Ti", "2g", 0, 0, 0.2358], ["Ta", "1c", 0.5, 0.5, 0], ["Bi", "1d", 0.5, 0.5, 0.5]], "relaxed_in": "r²SCAN", "starting_structure": "a calculated one from the Alexandria database"}, "ground_state": {"method": "r²SCAN", "program": "dft", "energy_above_hull_meV_per_atom": 73, "magnetic_order": "none"}, "notes_on_the_results": {"notes": ["By Löwdin's projections, Bi's p orbital along the axis of Vzz holds 1.24 electrons, and the two across it 1.25 each on average. These counts move charge from anions to cations, so they compare only between sites with like neighbours, and to about 0.03 electron. In our tests an imbalance of under 0.2 electron followed the gradient poorly.", "At Ti and Ta, a coarser mesh of k-points may change the gradient by up to a quarter, or by 0.04 × 10²¹ V/m² where it is small."]}, "run_times": {"this_property": ["r²SCAN single point with electric field gradients (4 atoms, 13,312 k-points, 800 eV cutoff): 35 s on 16 vCPUs (AMD EPYC).", "r²SCAN single point with electric field gradients (4 atoms, 5,202 k-points, 800 eV cutoff): 57 s on 4 vCPUs (AMD EPYC).", "r²SCAN single point (4 atoms, 2,744 k-points): 26 s on 4 vCPUs (Intel Xeon).", "Together these used 15 vCPU-minutes."]}}